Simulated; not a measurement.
{"formula": "ScP5", "space_group": "P2_1/m", "property": "refractive index and optical absorption", "method": {"name": "r²SCAN by independent particles, moved to HSE06's gap, without excitons, local fields, phonons or spin–orbit coupling", "program": "dft", "known_error": "In our tests on 54 crystals with direct gaps over 1.2 eV, it missed the refractive index measured below the gap by 3% on average, while Abbe numbers were about a quarter too high, and absorption near the edge was often only half the measured."}, "notes": ["Coordinates of k are in the reciprocal axes of the conventional cell."], "caution": "Some of these results are doubtful; see the notes after them.", "values": {"refractive_index_at_long_wavelengths": 3.61, "electronic_permittivity": 13.0, "refractive_index_at_589_nm": 4.24, "refractive_index_at_589_nm_by_polarisation": {"along c": 3.94, "along b": 4.17, "perpendicular to the bc plane": 4.6}, "birefringence_at_long_wavelengths": 0.193, "birefringence_at_589_nm": 0.653, "abbe_number": null, "onset_of_direct_absorption_at_1_per_μm_eV": 1.26, "onset_above_band_gap_eV": 0.49, "onset_of_direct_absorption_at_10_per_μm_eV": 2.01, "direct_absorption_at_589_nm_per_μm": 12, "efficiency_of_an_ideal_solar_cell_0.5_μm_thick_by_direct_absorption_percent": 15.9}, "structure": {"cell": {"a": 4.824, "b": 9.172, "c": 5.213, "beta": 103.18}, "sites": [["Sc", "2e", -0.0054, 0.25, 0.3465], ["P", "2e", 0.2624, 0.25, 0.8835], ["P", "4f", 0.2778, 0.5273, 0.4045], ["P", "4f", 0.3825, 0.5949, 0.04]], "relaxed_in": "r²SCAN", "starting_structure": "a calculated one, made by putting other elements into a structure from the Materials Project or the Crystallography Open Database and relaxing it with the learned potential PET-OMat"}, "ground_state": {"method": "r²SCAN", "program": "dft", "energy_above_hull_meV_per_atom": 31, "magnetic_order": "none"}, "notes_on_the_results": {"notes": ["Every transition is moved up by 0.34 eV, which makes the least direct gap 1.19 eV, as in HSE06. The band gap in HSE06 is 0.78 eV, and without phonons nothing is absorbed between the two.", "The transition across r²SCAN's least direct gap, at a point near k = (0, 0.19, 0.5), is weak: its Kane energy 2|p|²/m is 0.26 eV, as a mean over polarisations. The first transition at that point whose mean Kane energy is 1 eV or more lies 1.09 eV higher.", "Some polarisation reaches 1 per μm at 1.20 eV, and at 1.53 eV all of them do, a spread of 0.32 eV. The first polarisation lies at 17° from c and the last at 40° from a, 80° apart.", "Up to 8 eV, the mean ε₂, smoothed, has a peak of 17 at 3.7 eV.", "Light of 589 nm lies above the direct gap, so the index there is the real part of a complex one, which we haven't tested and which can change fast with the wavelength. The mean index rises by 0.1919 from 656 to 486 nm, for an Abbe number of 16.9, which doesn't count, since the crystal absorbs at or near those wavelengths.", "Sunlight (AM1.5G) offers 56.0 mA/cm² above the band gap of 0.78 eV, of which a film 500 nm thick on a mirror, with no reflection at its front, absorbs 35.8 by direct transitions. With only the radiative loss of a perfect absorber with that gap, a film's efficiency would be 15.9%. With so indirect a gap a real film also absorbs with a phonon's help, as silicon does, and could be far more efficient.", "The onsets share the error of HSE06's gap. In our tests on 27 semiconductors to which it gave under 1 eV, HSE06 missed the measured gap by 0.2 eV on average.", "The remaining notes are on the crystal's structure and ground state.", "In r²SCAN, a gap as narrow as this crystal's is often half the real one, or less."]}, "run_times": {"this_property": ["HSE06 single point with band energies (12 atoms, 72 k-points, bands at 7 k-points): 23 s on 16 vCPUs (AMD EPYC).", "r²SCAN single point with independent-particle optics, 2 runs (12 atoms, 144 k-points): 21 s (1 k-point for the optics, 27 empty bands) and 5.8 min (55 empty bands) on 4 vCPUs (AMD EPYC).", "Together these used 31 vCPU-minutes."]}}